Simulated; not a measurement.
{"formula": "BeSiP2", "space_group": "I-42d", "property": "point defect", "of": {"defect": "Al on Si's site"}, "method": {"name": "r²SCAN supercell at one k-point, searched from several starting structures in PBEsol, corrected for its size, and set against HSE06's band edges", "program": "VASP 6.6.1, with our DFT code for the band edges and the permittivity, and pydefect 0.10.1 for the correction", "known_error": "Twenty-four acceptors' levels were 0.26 eV from measured ones on average, and mostly too deep; formation energies were 0.5 eV off for Schottky and Frenkel pairs, nearly all in halides, and a like calculation of neutral oxygen vacancies was 0.8 eV off."}, "notes": ["Charges from +1 to −1 were calculated, in a supercell of 48 atoms whose images lie 9.6 Å apart. There, at one mean-value k-point, away from Γ, VASP relaxed eight defect structures with PBEsol, and then, with r²SCAN, the best at each charge that the defect held. A relaxation stops, often at its first step in the second functional, once it is predicted to gain under 4 meV more in the first or 8 meV in the second, and that gain is counted. One that runs out of steps may have up to 50 meV left. The size correction (after Kumagai and Oba) uses a static permittivity of 9.7 to 10.1 by axis.", "Only the nearest neighbours are listed, so longer bonds may be left out.", "The remaining notes are on the crystal's structure and ground state.", "The gap in r²SCAN is typically 20 to 30% too narrow, by our tests."], "structure": {"cell": {"a": 5.117, "c": 10.201}, "sites": [["Be", "4a", 0, 0, 0], ["Si", "4b", 0, 0, 0.5], ["P", "8d", 0.2367, 0.25, 0.125]], "relaxed_in": "r²SCAN", "starting_structure": "a calculated one from the Alexandria database"}, "values": {"host_band_gap_eV": 1.87, "stable_charges": [0, -1], "transition_levels": [{"charges": "0/-1", "above_valence_band_eV": 0.09, "below_conduction_band_eV": 1.78, "kind": "shallow acceptor"}], "formation_energy_with_fermi_level_at_valence_band_top_eV": {"0": 1.24, "-1": 1.33}, "formation_energy_with_fermi_level_in_mid_gap_eV": 0.39, "growth_for_these_energies": {"favours_the_defect": "most", "chemical_potentials_from_elements_at_0_K_eV": {"Al": -1.0, "Si": -0.61}, "in_equilibrium_with": ["solid BeP₂ from the Materials Project", "solid AlP from the Materials Project", "solid Be₃P₂ (structure by analogy)"]}}, "ground_state": {"method": "r²SCAN", "program": "our DFT code", "energy_above_hull_meV_per_atom": 0, "magnetic_order": "none"}, "notes_on_the_results": {"notes": ["Aligned by the mean electrostatic potential, HSE06's valence-band top lies 0.33 eV below r²SCAN's, and its conduction-band bottom 0.07 eV above r²SCAN's, whose gap is 1.47 eV with the supercell's settings. Unless it is said below, a deep level stays put while those edges move, so its depth changes by that edge's shift.", "The level (0/−1) is shallow: no deeper state of its hole was found by a search that began in PBEsol, and a hydrogen-like model with a calculated band mass of 0.64 free-electron masses binds it by roughly 0.09 eV.", "At a charge of −1, it has 4 P at 2.32 Å, where Si had 4 P at 2.25 Å.", "With the Fermi level less than 0.54 eV below the conduction-band bottom its energy is below zero, so it would form until it had pushed the Fermi level back."]}, "run_times": {"this_property": ["Our DFT code, r²SCAN single point (8 atoms, 75 k-points): 4 s on 4 vCPUs (Intel Xeon 6975P-C).", "Our DFT code, HSE06 single point with band energies (8 atoms, 147 k-points, bands at 2 k-points): 4.2 min on 16 vCPUs (Intel Xeon).", "Our DFT code, r²SCAN single point with band energies (8 atoms, 147 k-points, bands at 4 k-points): 6 s on 4 vCPUs (Intel Xeon).", "Our DFT code, r²SCAN DFPT Γ-point phonons, permittivity and Born charges with their ground state (8 atoms, 200 k-points, 600-point k-mesh for the density and further k-points of its own for the field's response): 17 s on 16 vCPUs (AMD EPYC).", "pydefect, finite-size charge corrections, 7 runs: 2 to 3 s each on 4 vCPUs (AMD EPYC), summing to 19 s.", "Its runs, timed or not, include those on the perfect crystal, and any on an element, but not those behind its hull of competing phases."]}}